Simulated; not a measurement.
{"formula": "MgVI6", "space_group": "R-3m", "property": "orbital make-up of the electronic states", "method": {"name": "r²SCAN+U+rVV10 (U = 1 eV on V), with Löwdin's projections of the states", "program": "our DFT code", "known_error": "In our tests on eleven compounds of Cr to Ni, VASP's U, which acts on other orbitals than our DFT code's, gave the d states 1 to 9 points more of the valence edge, in one made the lowest empty state another band's, and moved the d states' centre up by up to 0.4 eV and the anion's p down by up to 0.6 in the five where those were compared, while another choice of orbitals often changes a share by 10 to 60% of itself."}, "notes": ["Our DFT code projects the states on free atoms' orbitals, made orthogonal by Löwdin's method, and our own script averages over energy, so counts and shares are approximate.", "A shell's centre is the mean energy of the middle 80% of its filled states, over all its element's atoms, and its marks are the means around their 10% and 90% points. Its count includes its share of the bonds, so a formally empty shell has one too.", "Energies are from the valence-band top, and states are counted down to −17 eV. A shell may have gaps between its marks, so its centre is a mean and needn't be a level. Weight in a distant band can pull a mark far out, and the centre too.", "The U lowers the filled states of the shell that it acts on and raises the empty ones, so these figures depend on its size.", "The shares of the highest filled and the lowest empty state are means over any states that are degenerate with them. Those within 0.3 eV can differ, since a flatter band nearby can outweigh that state.", "The rest of the states lies in shells that aren't named, such as most elements' outer s, or in no orbital, as between the atoms. Most metals' empty p shells aren't projected on, so their neighbours' counts and shares take in part of that weight.", "These states are calculated without spin–orbit coupling, which would split I 5p.", "The remaining notes are on the crystal's structure and ground state.", "In our tests on five chlorides and bromides, the gap in r²SCAN with a U was up to 1.5 eV too narrow.", "r²SCAN+U+rVV10 can choose the wrong magnetic order, or give one to a crystal that really has none."], "caution": "The crystal's structure or ground state is in some doubt; see the notes after the results.", "structure": {"cell": {"a": 14.412, "c": 6.852}, "sites": [["Mg", "3a", 0, 0, 0], ["V", "3b", 0, 0, 0.5], ["I", "18h", 0.0889, 0.9111, 0.2663]], "relaxed_in": "r²SCAN+U+rVV10 (U = 1 eV on V)", "starting_structure": "a calculated one from the Alexandria database"}, "values": {"filled_shells": {"V 3d": {"electrons_per_atom": 3.6, "centre_eV": -2.32, "lower_mark_eV": -3.9, "upper_mark_eV": -1.0}, "I 5p": {"electrons_per_atom": 5.4, "centre_eV": -1.65, "lower_mark_eV": -3.3, "upper_mark_eV": -0.4}}, "shares_within_0.3_eV_of_the_valence_band_top_percent": {"I 5p": 100}, "shares_within_0.3_eV_of_the_conduction_band_bottom_percent": {"V 3d": 70, "I 5p": 30, "the rest": 1}, "shares_of_the_highest_filled_state_percent": {"I 5p": 100}, "shares_of_the_lowest_empty_state_percent": {"V 3d": 71, "I 5p": 29, "the rest": 1}}, "ground_state": {"method": "r²SCAN+U+rVV10", "program": "our DFT code", "energy_above_hull_meV_per_atom": 207, "magnetic_order": "antiferromagnetic"}, "notes_on_the_results": {"notes": ["The remaining notes are on the crystal's structure and ground state.", "The electrons with a U may settle in several states, and this is the lowest that a search found in this cell."]}, "run_times": {"this_property": ["Our DFT code, r²SCAN+U+rVV10 single point with density of states (16 atoms, 48 k-points, 245-point k-mesh for the density of states, spin-polarised): 69 s on 16 vCPUs (AMD EPYC)."]}}